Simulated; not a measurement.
{"formula": "Mg30CoMnO32", "space_group": "P4/mmm", "property": "electric field gradients and quadrupole couplings", "method": {"name": "r²SCAN+U (U = 2.3 eV on Co and 1.7 eV on Mn)", "program": "dft", "known_error": "In our tests on 74 crystals, none a known magnet or with a U, 83 quadrupole couplings lay typically 10% from the measured ones, but small ones can be far off, and in four salts with nearly degenerate d orbitals Fe's Mössbauer splittings were mostly 1.6 to 3 times too large."}, "notes": ["The gradients are for atoms at rest. Vzz is the tensor's principal value of largest size. A coupling is the size of eQVzz/h, for the isotope's tabulated quadrupole moment Q (Stone, IAEA, INDC(NDS)-0833, 2021). A site's number counts its element's sites in the structure's order.", "The remaining notes are on the crystal's structure and ground state.", "In our tests on oxides, the gap in r²SCAN with a U missed measured ones by 0.5 eV on average, and was about as often too wide as too narrow.", "r²SCAN+U can choose the wrong magnetic order, or give one to a crystal that really has none."], "caution": "Some of these results are doubtful; see the notes after them.", "structure": {"cell": {"a": 8.432, "c": 8.429}, "sites": [["Mg", "1a", 0, 0, 0], ["Mg", "1b", 0, 0, 0.5], ["Mg", "2e", 0, 0.5, 0.5], ["Mg", "2f", 0, 0.5, 0], ["Mg", "4j", 0.2502, 0.2502, 0], ["Mg", "4k", 0.2491, 0.2491, 0.5], ["Mg", "8s", 0.25, 0, 0.2498], ["Mg", "8t", 0.2489, 0.5, 0.2489], ["Co", "1c", 0.5, 0.5, 0], ["Mn", "1d", 0.5, 0.5, 0.5], ["O", "2g", 0, 0, 0.2499], ["O", "2h", 0.5, 0.5, 0.2461], ["O", "4i", 0, 0.5, 0.2494], ["O", "4l", 0.2495, 0, 0], ["O", "4m", 0.2491, 0, 0.5], ["O", "4n", 0.2459, 0.5, 0], ["O", "4o", 0.2436, 0.5, 0.5], ["O", "8r", 0.2504, 0.2504, 0.25]], "relaxed_in": "r²SCAN+U (U = 2.3 eV on Co and 1.7 eV on Mn)", "starting_structure": "a calculated one from the Materials Project"}, "values": {"sites": {"Mg1": {"Vzz_1e21_V_per_m2": 0.036, "asymmetry": 0.01, "isotope": "25Mg", "quadrupole_coupling_size_MHz": 0.173, "highest_NQR_line_MHz": 0.052}, "Mg2": {"Vzz_1e21_V_per_m2": 0.105, "asymmetry": 0.0, "isotope": "25Mg", "quadrupole_coupling_size_MHz": 0.504, "highest_NQR_line_MHz": 0.151}, "Mg3": {"Vzz_1e21_V_per_m2": -0.7, "asymmetry": 0.1, "isotope": "25Mg", "quadrupole_coupling_size_MHz": 3.37, "highest_NQR_line_MHz": 1.01}, "Mg4": {"Vzz_1e21_V_per_m2": -0.27, "asymmetry": 0.65, "isotope": "25Mg", "quadrupole_coupling_size_MHz": 1.28, "highest_NQR_line_MHz": 0.359}, "Mg5": {"Vzz_1e21_V_per_m2": 0.078, "asymmetry": 0.37, "isotope": "25Mg", "quadrupole_coupling_size_MHz": 0.376, "highest_NQR_line_MHz": 0.11}, "Mg6": {"Vzz_1e21_V_per_m2": 0.106, "asymmetry": 0.52, "isotope": "25Mg", "quadrupole_coupling_size_MHz": 0.51, "highest_NQR_line_MHz": 0.146}, "Mg7": {"Vzz_1e21_V_per_m2": 0.071, "asymmetry": 0.29, "isotope": "25Mg", "quadrupole_coupling_size_MHz": 0.343, "highest_NQR_line_MHz": 0.101}, "Mg8": {"Vzz_1e21_V_per_m2": -0.099, "asymmetry": 0.87, "isotope": "25Mg", "quadrupole_coupling_size_MHz": 0.475, "highest_NQR_line_MHz": 0.128}, "Co": {"Vzz_1e21_V_per_m2": 10.6, "asymmetry": 0.42, "Vzz_axis": "at 56° to its shortest bond (to O)", "isotope": "59Co", "quadrupole_coupling_size_MHz": 107, "highest_NQR_line_MHz": 22.6}, "Mn": {"Vzz_1e21_V_per_m2": 0.066, "asymmetry": 0.31, "isotope": "55Mn", "quadrupole_coupling_size_MHz": 0.524, "highest_NQR_line_MHz": 0.154}, "O1": {"Vzz_1e21_V_per_m2": -0.111, "asymmetry": 0.07, "isotope": "17O", "quadrupole_coupling_size_MHz": 0.069, "highest_NQR_line_MHz": 0.021}, "O2": {"Vzz_1e21_V_per_m2": 2.49, "asymmetry": 0.31, "isotope": "17O", "quadrupole_coupling_size_MHz": 1.54, "highest_NQR_line_MHz": 0.453}, "O3": {"Vzz_1e21_V_per_m2": 0.196, "asymmetry": 0.26, "isotope": "17O", "quadrupole_coupling_size_MHz": 0.121, "highest_NQR_line_MHz": 0.036}, "O4": {"Vzz_1e21_V_per_m2": -0.099, "asymmetry": 0.49, "isotope": "17O", "quadrupole_coupling_size_MHz": 0.061, "highest_NQR_line_MHz": 0.018}, "O5": {"Vzz_1e21_V_per_m2": 0.166, "asymmetry": 0.53, "isotope": "17O", "quadrupole_coupling_size_MHz": 0.102, "highest_NQR_line_MHz": 0.029}, "O6": {"Vzz_1e21_V_per_m2": 1.55, "asymmetry": 0.28, "isotope": "17O", "quadrupole_coupling_size_MHz": 0.96, "highest_NQR_line_MHz": 0.284}, "O7": {"Vzz_1e21_V_per_m2": 0.44, "asymmetry": 0.05, "isotope": "17O", "quadrupole_coupling_size_MHz": 0.271, "highest_NQR_line_MHz": 0.081}, "O8": {"Vzz_1e21_V_per_m2": 0.071, "asymmetry": 0.65, "isotope": "17O", "quadrupole_coupling_size_MHz": 0.044, "highest_NQR_line_MHz": 0.012}}}, "ground_state": {"method": "r²SCAN+U", "program": "dft", "energy_above_hull_meV_per_atom": 4, "magnetic_order": "ferrimagnetic", "kind_of_order_is_decided_in_this_method": false}, "notes_on_the_results": {"notes": ["By Löwdin's projections, Co's d orbitals hold 7.29 electrons, and dxy + dx²−y² − (dxz + dyz)/2 − dz² is +0.40, with z along the axis of Vzz. These counts move charge from anions to cations, so they compare only between sites with like neighbours, and to about 0.03 electron. A positive imbalance makes Vzz more positive, but uneven p orbitals, which aren't counted, often outweigh it.", "The gradients are those of the magnetic state, whose order, uneven filling of the orbitals or slight distortion can give a site a gradient or an asymmetry that the structure's symmetry forbids. Where it makes a site's atoms differ, the largest is given. Vzz runs from +0.06 to +0.08 at Mg5 and from −0.10 to +0.09 at Mg8. An NQR line leaves out the hyperfine field of that order, which would split it.", "Where the asymmetry is near 1, Vzz's sign and axis say little.", "The remaining notes are on the crystal's structure and ground state.", "The lowest calculated mixture of competing phases rests on the fitted energy of Co, with which that metal's compounds are usually off by 0.1 eV for each of its atoms, and seldom by over 0.3. Alloys and other metal-rich compounds of Co are left out in r²SCAN+U, and one of them might lower the mixture.", "The magnetic order is undecided, since the lowest states are too close to rank with confidence.", "The electrons with a U may settle in several states, and this is the lowest that a search found in this cell."]}, "run_times": {"this_property": ["r²SCAN+U single point with electric field gradients (64 atoms, 80 k-points, spin-polarised): 80 s on 16 vCPUs (AMD EPYC).", "r²SCAN+U single point (64 atoms, 80 k-points, spin-polarised): 4.2 min on 16 vCPUs (Intel Xeon).", "Together these used 88 vCPU-minutes."]}}